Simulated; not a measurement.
{"formula": "CsNaAgH3", "space_group": "P2_1/m", "property": "refractive index and optical absorption", "method": {"name": "r²SCAN by independent particles, moved to HSE06's gap, without excitons, local fields, phonons or spin–orbit coupling", "program": "dft", "known_error": "In our tests on 54 crystals with direct gaps over 1.2 eV, it missed the refractive index measured below the gap by 3% on average, while Abbe numbers were about a quarter too high, and absorption near the edge was often only half the measured."}, "notes": ["The onsets share the error of HSE06's gap. In our tests on 80 compounds of Cu or Ag, HSE06 missed the measured gap by 0.35 eV on average, and was usually too narrow.", "The remaining notes are on the crystal's structure and ground state.", "The gap in r²SCAN is typically 20 to 30% too narrow, by our tests."], "values": {"refractive_index_at_long_wavelengths": 1.88, "electronic_permittivity": 3.55, "refractive_index_at_589_nm": 2.0, "refractive_index_at_589_nm_by_polarisation": {"at 44° from c": 1.89, "at 19° from a": 1.99, "along b": 2.11}, "birefringence_at_long_wavelengths": 0.136, "birefringence_at_589_nm": 0.221, "abbe_number": 9.2, "onset_of_direct_absorption_at_1_per_μm_eV": 3.07, "onset_above_band_gap_eV": 0.13, "onset_of_direct_absorption_at_10_per_μm_eV": 3.4, "direct_absorption_at_589_nm_per_μm": 0, "efficiency_of_an_ideal_solar_cell_0.5_μm_thick_by_direct_absorption_percent": 3.5}, "structure": {"cell": {"a": 7.383, "b": 3.887, "c": 9.572, "beta": 115.19}, "sites": [["Cs", "2e", 0.3022, 0.25, 0.2743], ["Na", "2e", 0.1486, 0.25, 0.646], ["Ag", "2e", 0.6594, 0.25, 0.0499], ["H", "2e", 0.4806, 0.25, 0.8611], ["H", "2e", 0.7912, 0.25, 0.5001], ["H", "2e", 0.8811, 0.25, 0.209]], "relaxed_in": "r²SCAN", "starting_structure": "a calculated one from the Alexandria database"}, "ground_state": {"method": "r²SCAN", "program": "dft", "energy_above_hull_meV_per_atom": 67, "magnetic_order": "none"}, "notes_on_the_results": {"notes": ["Every transition is moved up by 0.51 eV, which makes the least direct gap 3.05 eV, as in HSE06. The band gap in HSE06 is 2.94 eV, and without phonons nothing is absorbed between the two.", "The transition across r²SCAN's least direct gap, at Γ, is allowed: its Kane energy 2|p|²/m is 1.43 eV, as a mean over polarisations.", "Some polarisation reaches 1 per μm at 3.05 eV, and at 3.47 eV all of them do, a spread of 0.42 eV. The first polarisation lies at 17° from a and the last nearly perpendicular to the ab plane, 78° apart.", "Up to 10 eV, the mean ε₂, smoothed by 0.1 eV, has peaks of 4.1 at 3.7 eV, 3.6 at 4.7 eV and 3.2 at 5.9 eV.", "Sunlight (AM1.5G) offers 2.2 mA/cm² above the band gap of 2.94 eV, of which a film 500 nm thick on a mirror, with no reflection at its front, absorbs 1.5 by direct transitions. With only the radiative loss of a perfect absorber with that gap, a film's efficiency would be 3.5%."]}, "run_times": {"this_property": ["HSE06 single point with band energies (12 atoms, 48 k-points, bands at 8 k-points): 22 s on 16 vCPUs (Intel Xeon).", "r²SCAN single point with independent-particle optics (12 atoms, 60 k-points, 30-point k-mesh for the optics, 88 bands, k·p interpolation between the k-points): 54 s on 4 vCPUs (Intel Xeon).", "r²SCAN single point with independent-particle optics (12 atoms, 60 k-points, 1 k-point for the optics, 23 empty bands): 18 s on 4 vCPUs (Intel Xeon).", "Together these used 11 vCPU-minutes."]}}